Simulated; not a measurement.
{"formula": "RbKBiF6", "space_group": "P-31c", "property": "magnetic ground state among collinear orders", "method": {"name": "r²SCAN", "program": "dft", "known_error": "On insulators without a U in our tests, it told rightly whether a magnet has a net moment or is an antiferromagnet in 124 of 135, missed measured ordered moments by 0.4 μB on average, and gave an order to 9 of 22 that really have none. Its competing phases and elements may have used any of our builds. Put on one zero, their energies agreed within 0.13 meV per atom in nine of ten, but about one magnetic run in fifty ended in another state."}, "notes": ["The moments are spins alone, and a site's is that within a sphere whose radius is about 0.4 of its atom's shortest bond.", "The values leave out spin–orbit coupling."], "caution": "Some of these results are doubtful; see the notes after them.", "structure": {"cell": {"a": 6.573, "c": 10.439}, "sites": [["Rb", "2b", 0, 0, 0], ["K", "2c", "1/3", "2/3", 0.25], ["Bi", "2d", "2/3", "1/3", 0.25], ["F", "12i", 0.0584, 0.3961, 0.6383]], "relaxed_in": "r²SCAN", "starting_structure": "a calculated one from the Alexandria database"}, "values": {"magnetic_order": "antiferromagnetic", "kind_of_order_is_decided_in_this_method": true, "net_moment_μB_per_formula_unit": 0.0, "site_moments_μB": {"Bi": [0.14, -0.14], "F": [0.12, -0.12]}, "list_of_orders": [{"order": "the ground state's order (spins opposed in all of the F–F pairs at 3.44 Å and 2/3 at 3.78 Å)", "energy_meV_per_magnetic_atom": -0.2}, {"order": "spins opposed in 1/3 of the F–F pairs at 3.44 Å and 4/9 at 3.78 Å", "energy_meV_per_magnetic_atom": -0.2}, {"order": "spins opposed in half of the F–F pairs at 3.44 Å and 5/9 at 3.78 Å", "energy_meV_per_magnetic_atom": -0.2}, {"order": "spins opposed in 2/3 of the F–F pairs at 3.44 Å and 2/3 at 3.78 Å", "energy_meV_per_magnetic_atom": -0.2}, {"order": "parallel spins", "energy_meV_per_magnetic_atom": 0}]}, "ground_state": {"method": "r²SCAN", "program": "dft", "energy_above_hull_meV_per_atom": 82}, "notes_on_the_results": {"notes": ["By their coarse meshes of k-points, the list's energies can be several meV off.", "Spins are parallel out to 3.11 Å, and opposed in all of the F–F pairs at 3.44 Å and in 2/3 at 3.78 Å. Each spin is spread over several atoms or lies between them. The spin density's absolute value adds up to 1.11 μB per formula unit, and the moments within atomic spheres, without their signs, to 0.87. The state that counts as parallel spins has a net moment of 1.00 μB per formula unit.", "This is the lowest state found from 11 collinear starts. The list's distances and energies, per Bi or F atom, are from rougher runs with fewer k-points, on the structure relaxed from parallel spins. With the full k-points, and relaxed only where that promised a gain, this state lies 0.2 meV per Bi or F atom below parallel spins. Relaxing this order promised next to no gain, so its structure is the one to which the parallel start relaxed. The list leaves out the starts that lost their opposed spins, or that were compared only on other k-points, and some higher states.", "Where a spin is spread over several atoms, as here, the gap in r²SCAN was typically about half of HSE06's in our tests.", "By the formula's charges, its Bi has a partly filled s shell, so in the real crystal those ions may split into two valences, and have no moments. In our tests the lowest forms of BaBiO₃, SrBiO₃ and BiO₂ had two Bi sites and no moments."]}}